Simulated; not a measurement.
{"formula": "Sr2IrPd3Sb4", "space_group": "P-4m2", "property": "Bader charges", "method": {"name": "r²SCAN, with Bader's analysis of the density", "program": "our DFT code", "known_error": "In our tests on over 100 crystals, our DFT code's and VASP's mean charges of an element differed by 0.01 e in the median, and by about 0.3 e at most, in perchlorates, where our DFT code's match a calculation with all the electrons."}, "notes": ["Sites are numbered by element in the order of the structure's list, and are given only where an element's atoms differ by 0.05 e or more.", "A Bader charge is not an oxidation state: in a salt it's usually smaller, and in an alloy it also counts how the atoms share the space.", "Our own script averages the atoms' charges, and gives any maximum of the density on a bond between two like atoms of a non-metal or metalloid to those atoms.", "Electrons between the atoms, as in an electride, count as an atom's unless the density has a maximum there.", "The values leave out spin–orbit coupling."], "values": {"mean_charges_e": {"Sr": 1.44, "Ir": -1.0, "Pd": -0.67, "Sb": 0.03}, "charges_of_unlike_sites_e": {"Pd1": -0.53, "Pd2": -0.74, "Sb1": -0.03, "Sb2": -0.03, "Sb3": 0.09}, "mean_basin_volumes_Å3": {"Sr": 19.3, "Ir": 25.5, "Pd": 22.4, "Sb": 25.2}}, "structure": {"cell": {"a": 4.654, "c": 10.717}, "sites": [["Sr", "2g", 0, 0.5, 0.2434], ["Ir", "1a", 0, 0, 0], ["Pd", "1b", 0.5, 0.5, 0], ["Pd", "2g", 0, 0.5, 0.6316], ["Sb", "1c", 0.5, 0.5, 0.5], ["Sb", "1d", 0, 0, 0.5], ["Sb", "2g", 0, 0.5, 0.8784]], "relaxed_in": "r²SCAN", "starting_structure": "a calculated one from the Alexandria database"}, "ground_state": {"method": "r²SCAN", "program": "our DFT code", "energy_above_hull_meV_per_atom": 46, "magnetic_order": "none"}, "run_times": {"this_property": ["Our DFT code, r²SCAN single point with Bader charges (10 atoms, 384 k-points): 47 s on 4 vCPUs (AMD EPYC)."]}}